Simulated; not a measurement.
{"formula": "Zr6PtAl2", "space_group": "P-62m", "property": "Bader charges", "method": {"name": "r²SCAN, with Bader's analysis of the density", "program": "our DFT code", "known_error": "In our tests on over 100 crystals, our DFT code's and VASP's mean charges of an element differed by 0.01 e in the median, and by about 0.3 e at most, in perchlorates, where our DFT code's match a calculation with all the electrons."}, "notes": ["Sites are numbered by element in the order of the structure's list, and are given only where an element's atoms differ by 0.05 e or more.", "A Bader charge is not an oxidation state: in a salt it's usually smaller, and in an alloy it also counts how the atoms share the space.", "Our own script averages the atoms' charges, and gives any maximum of the density on a bond between two like atoms of a non-metal or metalloid to those atoms.", "Electrons between the atoms, as in an electride, count as an atom's unless the density has a maximum there.", "The values leave out spin–orbit coupling."], "values": {"mean_charges_e": {"Zr": 0.9, "Pt": -2.46, "Al": -1.46}, "charges_of_unlike_sites_e": {"Zr1": 0.83, "Zr2": 0.97}, "mean_basin_volumes_Å3": {"Zr": 18.6, "Pt": 27.6, "Al": 25.0}}, "structure": {"cell": {"a": 8.007, "c": 3.403}, "sites": [["Zr", "3f", 0.4019, 0, 0], ["Zr", "3g", 0.7354, 0, 0.5], ["Pt", "1a", 0, 0, 0], ["Al", "2d", "1/3", "2/3", 0.5]], "relaxed_in": "r²SCAN", "starting_structure": "a calculated one from the Open Quantum Materials Database"}, "ground_state": {"method": "r²SCAN", "program": "our DFT code", "energy_above_hull_meV_per_atom": 8, "magnetic_order": "none"}, "run_times": {"this_property": ["Our DFT code, r²SCAN single point with Bader charges (9 atoms, 735 k-points): 36 s on 4 vCPUs (AMD EPYC)."]}}